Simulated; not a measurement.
{"formula": "Ag3Ni2F7", "space_group": "I4/mmm", "property": "dielectric response", "method": {"name": "r²SCAN+U (U = 2.4 eV on Ni) finite displacements for the vibrations and the Born charges, by forces and Berry phases, and HSE06 perturbation theory for the electronic permittivity, at 0 K, in its magnetic order and averaged over that order's domains", "program": "dft", "known_error": "In our tests of this method on magnetic insulators in which HSE06 gave a value, most of them with a U, the electronic permittivity was typically 5% from the measured one (12 crystals, whose mean errors reached 10%), and the static one typically 7% (15, many measured at room temperature, whose mean errors reached 21%)."}, "notes": ["Perturbation theory here doesn't take r²SCAN with spin, so the electronic permittivity is HSE06's, on the same structure.", "The indices and the reflectance, at normal incidence, hold well below the gap and above the vibrations, and the polarisability is by Clausius and Mossotti's relation. A single permittivity is a mean over directions, and the single index and the reflectance follow from the mean electronic permittivity. The principal indices are listed lowest first, and the birefringence is their spread.", "Tensors have x along a and y in the plane of a and b, and a Born tensor is that of the atom at its site's listed position, with a row for each direction of the field. An element's sites are numbered in the structure's order.", "The listed frequencies are harmonic, at Γ and transverse, with each degenerate set given once. Stability away from Γ wasn't calculated.", "The remaining notes are on the crystal's structure and ground state.", "In our tests on five chlorides and bromides, the gap in r²SCAN with a U was up to 1.5 eV too narrow. We have tested no fluoride, whose gap may be several eV too narrow.", "r²SCAN+U can choose the wrong magnetic order, or give one to a crystal that really has none."], "values": {"static_permittivity": 18.1, "electronic_permittivity": 2.79, "ionic_permittivity": 15.3, "refractive_index": 1.67, "principal_refractive_indices": [1.668, 1.668, 1.68], "birefringence": 0.012, "reflectance_below_the_gap": 0.063, "electronic_polarisability_Å3_per_formula_unit": 13.9, "static_permittivity_tensor": [[23.1, 0, 0], [0, 23.1, 0], [0, 0, 8.02]], "electronic_permittivity_tensor": [[2.78, 0, 0], [0, 2.78, 0], [0, 0, 2.82]], "born_charges_e": [{"site": "Ag1", "mean": 1.49, "tensor": [[1.5, 0, 0], [0, 1.5, 0], [0, 0, 1.49]]}, {"site": "Ag2", "mean": 1.41, "tensor": [[1.35, 0, 0], [0, 1.35, 0], [0, 0, 1.53]]}, {"site": "Ni", "mean": 2.18, "tensor": [[2.18, 0, 0], [0, 2.18, 0], [0, 0, 2.2]]}, {"site": "F1", "mean": -1.24, "tensor": [[-1.01, 0, 0], [0, -1.01, 0], [0, 0, -1.7]]}, {"site": "F2", "mean": -1.25, "tensor": [[-1.06, 0, 0], [0, -1.06, 0], [0, 0, -1.64]]}, {"site": "F3", "mean": -1.23, "tensor": [[-1.63, 0, 0], [0, -1.08, 0], [0, 0, -0.99]]}], "infrared_active_frequencies_cm-1": [41, 58, 85, 103, 137, 141, 208, 244, 436, 497, 510], "permittivity_that_each_adds": [1.59, 10.4, 0.43, 0.02, 0.65, 0.04, 1.2, 0.39, 0.21, 0.05, 0.29], "other_optical_frequencies_cm-1": [34, 83, 111, 111, 153, 154, 178, 194, 296, 452, 509], "highest_polar_longitudinal_frequency_cm-1": 557}, "structure": {"cell": {"a": 3.945, "c": 19.953}, "sites": [["Ag", "2a", 0, 0, 0], ["Ag", "4e", 0, 0, 0.1868], ["Ni", "4e", 0, 0, 0.4003], ["F", "2b", 0, 0, 0.5], ["F", "4e", 0, 0, 0.3011], ["F", "8g", 0, 0.5, 0.0971]], "relaxed_in": "r²SCAN+U (U = 2.4 eV on Ni)", "starting_structure": "a calculated one from the Alexandria database"}, "ground_state": {"method": "r²SCAN+U", "program": "dft", "energy_above_hull_meV_per_atom": 32, "magnetic_order": "antiferromagnetic"}, "notes_on_the_results": {"notes": ["Of the 15.3 that the ions add to the mean permittivity, 10.4 comes from the vibration at 58 cm⁻¹ (kinetic energy 45% Ag, 41% F and 14% Ni) and 1.59 from that at 41 cm⁻¹ (93% Ag). The polar vibrations' mean frequency, weighted by what each adds and taken over inverse squares, is 60 cm⁻¹.", "The lowest optical vibration's kinetic energy is 82% Ag and 10% F, and the highest one's 81% F and 19% Ni.", "The structure's symmetry forbids piezoelectricity.", "For comparison, the crystal was relaxed again and calculated wholly in PBEsol, with a U of 6.2 eV on Ni. Its volume there is 0.2% smaller. Its gap on the k-mesh is then 1.21 eV. That gives a mean electronic permittivity of 3.37 and no firm static one, with the lowest vibration at 17 cm⁻¹. That relaxation, and any run in PBEsol with phonons or Berry phases, count in this record's times, but not in its values."]}, "run_times": {"this_property": ["r²SCAN+U finite-difference Γ-point phonons with their ground state (24 atoms, 48 k-points, spin-polarised): 5.1 min on 16 vCPUs (AMD EPYC).", "r²SCAN+U single point with Berry-phase polarisation, 17 runs (24 atoms, 6×6×6 k-mesh, spin-polarised): 29 s to 2.4 min each on 16 vCPUs, summing to 21 min.", "HSE06 single point (24 atoms, 24 k-points, spin-polarised): 58 s on 16 vCPUs (AMD EPYC).", "HSE06 DFPT permittivity and Born charges with their ground state (24 atoms, 24 k-points, further k-points of its own for the field's response, spin-polarised): 8.3 min on 32 vCPUs (AMD EPYC).", "PBEsol+U single point (24 atoms, 32 k-points, spin-polarised): 20 s on 4 vCPUs (AMD EPYC).", "PBEsol+U relaxation, 2 runs (24 atoms, spin-polarised): 16 s (32 k-points, 6 steps) and 21 s (128 k-points, 2 steps) on 16 vCPUs (AMD EPYC).", "PBEsol+U single point with band energies, 2 runs (24 atoms, 128 k-points, spin-polarised): 21 s (bands at 15 k-points) and 27 s (bands at 44 k-points) on 16 vCPUs (AMD EPYC).", "PBEsol+U DFPT Γ-point phonons, permittivity and Born charges with their ground state (24 atoms, 72 k-points, further k-points of its own for the field's response, spin-polarised): 5.3 min on 16 vCPUs (AMD EPYC).", "Together these used 13 vCPU-hours."]}}